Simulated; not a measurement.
{"formula": "Nb2VB2", "space_group": "P4/mbm", "property": "relaxed structure and formation energy", "method": {"name": "r²SCAN", "program": "dft", "known_error": "On alloys and other crystals with few anions or none in our tests, it missed measured formation enthalpies by 0.05 eV per atom and volumes by 1.5% on average. Its competing phases and elements may have used any of our builds. Put on one zero, their energies agreed within 0.13 meV per atom in nine of ten, but about one magnetic run in fifty ended in another state."}, "notes": ["A learned potential took the relaxation's first steps, and DFT finished it. No distortion of lower symmetry was looked for, except any that an order of spins or orbitals brings, so the crystal may be unstable against one.", "The hull is built from a list of measured and predicted phases of these elements, in the same method. Most of those were relaxed by a learned potential and then loosely by DFT, which in a few left the potential's cell as it was.", "In our tests the cohesive energies of 22 transition metals missed by 0.4 eV per atom on average, and a compound carries its elements' errors in proportion.", "The states at the Fermi level are averaged over about 0.1 eV.", "The formation energy is relative to bcc Nb, bcc V and α-rhombohedral B.", "Our list of phases has no other structure of this formula, so none was compared."], "structure": {"cell": {"a": 6.014, "c": 3.25}, "sites": [["Nb", "4g", 0.1807, 0.6807, 0], ["V", "2b", 0, 0, 0.5], ["B", "4h", 0.3916, 0.8916, 0.5]], "relaxed_in": "r²SCAN", "before_relaxation": {"source": "a calculated one from the Open Quantum Materials Database", "space_group": "P4/mbm", "cell": {"a": 6.029, "c": 3.259}, "sites": [["Nb", "4g", 0.1808, 0.6808, 0], ["V", "2b", 0, 0, 0.5], ["B", "4h", 0.3918, 0.8918, 0.5]]}}, "values": {"formation_energy_eV_per_atom": -0.773, "energy_above_hull_meV_per_atom": 0, "cohesive_energy_eV_per_atom": 6.76, "band_gap_eV": 0.0, "states_at_fermi_level_per_eV_per_atom": 0.32, "unenhanced_sommerfeld_coefficient_mJ_per_K2_per_mol_of_atoms": 0.75, "density_g_per_cm3": 7.3, "volume_Å3_per_atom": 11.76, "magnetic_order": "none", "dimensions_of_bonding": 3, "is_polar": false, "nearest_neighbours_Å": {"B–B": 1.84, "Nb–B": 2.42, "V–B": 2.44}, "neighbours": {"Nb": "6 B at 2.42 Å, 4 V at 2.74 Å and 7 Nb (1 at 3.07, 4 at 3.12 and 2 at 3.25 Å)", "V": "4 B at 2.44 Å, 8 Nb at 2.74 Å and 2 V at 3.25 Å", "B": "1 B at 1.84 Å, 6 Nb at 2.42 Å and 2 V at 2.44 Å"}, "lowest_mixture_of_other_formulas": [{"formula": "Nb3B2", "space_group": "P4/mbm", "share_of_atoms": 0.667, "formation_energy_eV_per_atom": -0.713, "structure_is_from": "the Materials Project"}, {"formula": "V3B2", "space_group": "P4/mbm", "share_of_atoms": 0.333, "formation_energy_eV_per_atom": -0.796, "structure_is_from": "the Materials Project"}], "energy_above_that_mixture_meV_per_atom": -32}, "notes_on_the_results": {"notes": ["The relaxed crystal is itself among the listed phases, one built by analogy.", "No lower state came from starting with parallel or opposed spins."]}, "run_times": {"relaxation_and_ground_state": ["The learned potential PET-OMat, first guess at the structure, which DFT may not use (10 atoms): 10 s on 4 vCPUs (Intel Xeon).", "r²SCAN single point, 11 runs: from 8 s (10 atoms, 72 k-points, spin-polarised) to 28 s (20 atoms, 128 k-points, spin-polarised, light settings) on 4 vCPUs (AMD EPYC), summing to 2.4 min.", "r²SCAN single point, 2 runs (20 atoms, spin-polarised, light settings): 13 s (160 k-points) and 15 s (126 k-points) on 16 vCPUs (AMD EPYC).", "r²SCAN relaxation (10 atoms, 288 k-points, 6 steps): 15 s on 4 vCPUs (AMD EPYC).", "r²SCAN relaxation (10 atoms, 704 k-points, 4 steps): 9 s on 16 vCPUs (AMD EPYC).", "r²SCAN single point with band energies (10 atoms, 384 k-points, bands at 188 k-points): 7 s on 16 vCPUs (AMD EPYC).", "Together these used 23 vCPU-minutes."]}}